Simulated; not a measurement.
{"formula": "Ca4Pt3Bi8", "space_group": "P-4m2", "property": "plasma frequency and Fermi velocity", "method": {"name": "r²SCAN+rVV10", "program": "The DFT code and BoltzTraP2 26.3.1", "known_error": "In our tests on 28 metals, its plasma frequencies missed the measured ones by 13% in the median and were mostly too high, most of all in the magnets Fe and FeSn, at 1.7 and 2.6 times the measured."}, "notes": ["BoltzTraP2 interpolated the bands from 900 irreducible k-points. The sums over the Fermi surface are at 300 K, without spin–orbit coupling. The plasma frequency is Drude's, unscreened. All electrons are taken to have one mean free path λ, which isn't calculated. Correlations that make electrons heavier are left out."], "structure": {"cell": {"a": 4.646, "c": 18.844}, "sites": [["Ca", "2g", 0, 0.5, 0.1153], ["Ca", "2g", 0, 0.5, 0.6118], ["Pt", "1a", 0, 0, 0], ["Pt", "1b", 0.5, 0.5, 0], ["Pt", "1c", 0.5, 0.5, 0.5], ["Bi", "2e", 0, 0, 0.2532], ["Bi", "2f", 0.5, 0.5, 0.2503], ["Bi", "2g", 0, 0.5, 0.4248], ["Bi", "2g", 0, 0.5, 0.9172]], "relaxed_in": "r²SCAN+rVV10", "starting_structure": "a calculated one from the Alexandria database"}, "values": {"plasma_frequency_eV": 4.39, "rms_fermi_velocity_1e5_m_per_s": 6.37, "resistivity_times_mean_free_path_1e-16_ohm_m2": 18.7, "lowest_plasma_frequency_eV": 1.62, "highest_plasma_frequency_eV": 5.25, "resistivity_times_mean_free_path_along_best_axis_1e-16_ohm_m2": 13.5, "resistivity_times_mean_free_path_along_worst_axis_1e-16_ohm_m2": 79.2}, "ground_state": {"method": "r²SCAN+rVV10", "program": "dft", "energy_above_hull_meV_per_atom": 71, "magnetic_order": "none"}, "notes_on_the_results": {"notes": ["The plasma frequency is 5.25 eV in the ab plane and 1.62 along c, with a root mean square of 4.39. On their own k-mesh, these sums have 0.49 states per eV and atom at the Fermi level.", "The resistivity times λ is 13.5 × 10⁻¹⁶ Ω m² in the ab plane and 79.2 along c, with a harmonic mean of 18.7."]}, "run_times": {"this_property": ["r²SCAN+rVV10 single point with band energies, 9 runs (15 atoms, 144 k-points): from 21 s (bands at 30 k-points) to 2.6 min (bands at 900 k-points) on 16 vCPUs, summing to 11 min.", "BoltzTraP2, band interpolation and Boltzmann transport, 5 runs (15 atoms, 8 bands): from 4 s (70 irreducible k-points) to 10 s (900 irreducible k-points) on 4 vCPUs (AMD EPYC), summing to 30 s.", "Together these used 2.9 vCPU-hours."]}}